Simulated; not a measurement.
{"material": "amorphous Al₂Ti₂O₇ on GaN", "family": "amorphous insulators on GaN and silicon carbide", "design": {"channel": "GaN", "host": "Ti", "guest": "Al", "share": 0.5, "nitrogen": 0}, "what": "one periodic stack of amorphous Al₂Ti₂O₇ and GaN(0001), with two interfaces", "formula": "Al22Ga120Ti22H18N120O86", "method": "Quenched from the melt with the learned potential PET-MAD, and partly relaxed in r²SCAN with the channel's inner planes held. The barriers use this stack's line-up, HSE06 edges for the channel, and dielectric-dependent PBE0 edges for the vibrating glass. The channel is two mirrored halves, whose backs are capped with hydrogen and face each other across a gap.", "check_against_measurements": {"summary": "Barriers for holes were compared with 18 photoemission values from three groups, mostly of simple oxides on GaN. A change of insulator within one group's values was 0.63 eV off, against 1.03 eV for predicting no change, but among the metal oxides alone it was hardly better than predicting no change. Barriers for electrons failed the same check (1.6 eV off, no better than no change), and oxynitrides, the interface's own dipole and the other properties are unchecked.", "properties": {"barrier for holes": {"bar": "missed, with an error in a change of 0.63 eV, where 0.5 was allowed and predicting no change gives 1.03", "least_change_taken_as_resolved": "0.65 eV"}}, "failed": {"barrier for electrons": "an error in a change of 1.63 eV, against a bar of 0.50 and 1.60 for predicting no change"}}, "known_limit": "Against 12 measured cases on GaN and SiC, ten of this method's conduction edges were within about 0.8 eV, as often high as low. MgO's was about 3 eV too low, and that of an oxide of Al and Ti 1.5 eV too high. So a change in the barrier for electrons between insulators was no better than predicting none.", "caveats": ["By our own rule, a cell is partly crystallised if its cations' strongest Bragg peak is over half a perfect crystal's. Glassy ones have 0.15 to 0.4 of it, and some lie between.", "The hybrid's gaps of these glasses can miss those of real films by about 2 eV either way. Silica's is 9.9 eV against a measured 8.9 (Afanas'ev and Stesmans, 2000), and MgO's barriers on GaN are 2.3 eV for holes and 0.1 for electrons, against a measured 1.2 and 2.8 (Supardan and colleagues, 2019)."], "why_null": "On GaN, this method put the conduction edge about 3 eV too low for MgO, and 1.5 eV too high for an oxide of Al and Ti, so it gives no barrier for electrons for insulators like those.", "against_photoemission": "This very pair wasn't compared. In the check's Al₀.₆₄Ti₀.₃₆O₁.₆₈ on GaN, the insulator's conduction edge over the channel's valence edge is 1.55 eV above one group's measured value, and the barrier for holes is 0.66 eV above one group's measured value. This design may miss by another amount.", "quench_ps": 13.8, "partly_crystallised": false, "strongest_bragg_peak_of_the_cations": 0.211, "barriers_ev": {"electrons": null, "holes": 0.953}, "r2scan_gap_at_one_k_point_ev": 2.183, "largest_force_left_ev_angstrom": 0.115, "structure_from_learned_potential": {"lattice_angstrom": [[9.567, 5.524, 0.0], [-9.567, 5.524, 0.0], [0.0, 0.0, 45.891]], "sites_fractional": [["Ga", 0.0014, 0.5001, 0.608], ["Ga", 0.1554, 0.8264, 0.6116], ["Ga", 0.9961, 0.9964, 0.6115], ["Ga", 0.1526, 0.331, 0.6135], ["Ga", 0.3278, 0.6685, 0.6089], ["Ga", 0.3292, 0.1717, 0.6123], ["Ga", 0.4993, 0.5031, 0.6136], ["Ga", 0.658, 0.833, 0.6116], ["Ga", 0.4965, 0.998, 0.6098], ["Ga", 0.6585, 0.3309, 0.6114], ["Ga", 0.8253, 0.6672, 0.6113], ["Ga", 0.8269, 0.1704, 0.6117], ["N", 0.1634, 0.6698, 0.5946], ["N", 0.3259, 0.9998, 0.5999], ["N", 0.1611, 0.1663, 0.5979], ["N", 0.3274, 0.4967, 0.6001], ["N", 0.4966, 0.8337, 0.5953], ["N", 0.4949, 0.3359, 0.5975], ["N", 0.6596, 0.6669, 0.597], ["N", 0.8292, 0.0012, 0.5997], ["N", 0.661, 0.1676, 0.5964], ["N", 0.829, 0.4992, 0.5992], ["N", 0.993, 0.831, 0.5966], ["N", 0.992, 0.328, 0.5954], ["Ga", 0.1667, 0.6677, 0.5535], ["Ga", 0.332, 1.0, 0.5557], ["Ga", 0.166, 0.1668, 0.5554], ["Ga", 0.3325, 0.4986, 0.5559], ["Ga", 0.5002, 0.8336, 0.5539], ["Ga", 0.4992, 0.3339, 0.5551], ["Ga", 0.6653, 0.6665, 0.5549], ["Ga", 0.8329, 0.0004, 0.5557], ["Ga", 0.6667, 0.1671, 0.5545], ["Ga", 0.8325, 0.4999, 0.5552], ["Ga", 0.9993, 0.8331, 0.5547], ["Ga", 0.9995, 0.3319, 0.5541], ["N", 0.0, 0.5, 0.5409], ["N", 0.1667, 0.8333, 0.5409], ["N", 0.0, 0.0, 0.5409], ["N", 0.1667, 0.3333, 0.5409], ["N", 0.3333, 0.6667, 0.5409], ["N", 0.3333, 0.1667, 0.5409], ["N", 0.5, 0.5, 0.5409], ["N", 0.6667, 0.8333, 0.5409], ["N", 0.5, 0.0, 0.5409], ["N", 0.6667, 0.3333, 0.5409], ["N", 0.8333, 0.6667, 0.5409], ["N", 0.8333, 0.1667, 0.5409], ["Ga", 0.0, 0.5, 0.4982], ["Ga", 0.1667, 0.8333, 0.4982], ["Ga", 0.0, 0.0, 0.4982], ["Ga", 0.1667, 0.3333, 0.4982], ["Ga", 0.3333, 0.6667, 0.4982], ["Ga", 0.3333, 0.1667, 0.4982], ["Ga", 0.5, 0.5, 0.4982], ["Ga", 0.6667, 0.8333, 0.4982], ["Ga", 0.5, 0.0, 0.4982], ["Ga", 0.6667, 0.3333, 0.4982], ["Ga", 0.8333, 0.6667, 0.4982], ["Ga", 0.8333, 0.1667, 0.4982], ["N", 0.1667, 0.6667, 0.4843], ["N", 0.3333, 1.0, 0.4843], ["N", 0.1667, 0.1667, 0.4843], ["N", 0.3333, 0.5, 0.4843], ["N", 0.5, 0.8333, 0.4843], ["N", 0.5, 0.3333, 0.4843], ["N", 0.6667, 0.6667, 0.4843], ["N", 0.8333, 1.0, 0.4843], ["N", 0.6667, 0.1667, 0.4843], ["N", 0.8333, 0.5, 0.4843], ["N", 0.0, 0.8333, 0.4843], ["N", 1.0, 0.3333, 0.4843], ["Ga", 0.1667, 0.6667, 0.4416], ["Ga", 0.3333, 1.0, 0.4416], ["Ga", 0.1667, 0.1667, 0.4416], ["Ga", 0.3333, 0.5, 0.4416], ["Ga", 0.5, 0.8333, 0.4416], ["Ga", 0.5, 0.3333, 0.4416], ["Ga", 0.6667, 0.6667, 0.4416], ["Ga", 0.8333, 1.0, 0.4416], ["Ga", 0.6667, 0.1667, 0.4416], ["Ga", 0.8333, 0.5, 0.4416], ["Ga", 0.0, 0.8333, 0.4416], ["Ga", 1.0, 0.3333, 0.4416], ["N", 0.0, 0.5, 0.4277], ["N", 0.1667, 0.8333, 0.4277], ["N", 0.0, 0.0, 0.4277], ["N", 0.1667, 0.3333, 0.4277], ["N", 0.3333, 0.6667, 0.4277], ["N", 0.3333, 0.1667, 0.4277], ["N", 0.5, 0.5, 0.4277], ["N", 0.6667, 0.8333, 0.4277], ["N", 0.5, 0.0, 0.4277], ["N", 0.6667, 0.3333, 0.4277], ["N", 0.8333, 0.6667, 0.4277], ["N", 0.8333, 0.1667, 0.4277], ["Ga", 0.0, 0.5, 0.385], ["Ga", 0.1667, 0.8333, 0.385], ["Ga", 0.0, 0.0, 0.385], ["Ga", 0.1667, 0.3333, 0.385], ["Ga", 0.3333, 0.6667, 0.385], ["Ga", 0.3333, 0.1667, 0.385], ["Ga", 0.5, 0.5, 0.385], ["Ga", 0.6667, 0.8333, 0.385], ["Ga", 0.5, 0.0, 0.385], ["Ga", 0.6667, 0.3333, 0.385], ["Ga", 0.8333, 0.6667, 0.385], ["Ga", 0.8333, 0.1667, 0.385], ["N", 0.1667, 0.6667, 0.3711], ["N", 0.3333, 1.0, 0.3711], ["N", 0.1667, 0.1667, 0.3711], ["N", 0.3333, 0.5, 0.3711], ["N", 0.5, 0.8333, 0.3711], ["N", 0.5, 0.3333, 0.3711], ["N", 0.6667, 0.6667, 0.3711], ["N", 0.8333, 1.0, 0.3711], ["N", 0.6667, 0.1667, 0.3711], ["N", 0.8333, 0.5, 0.3711], ["N", 0.0, 0.8333, 0.3711], ["N", 1.0, 0.3333, 0.3711], ["H", 0.3333, 1.0, 0.3488], ["H", 0.1667, 0.1667, 0.3488], ["H", 0.3333, 0.5, 0.3488], ["H", 0.5, 0.8333, 0.3488], ["H", 0.6667, 0.6667, 0.3488], ["H", 0.6667, 0.1667, 0.3488], ["H", 0.8333, 0.5, 0.3488], ["H", 0.0, 0.8333, 0.3488], ["H", 1.0, 0.3333, 0.3488], ["Ga", 0.9981, 0.4971, 0.0008], ["Ga", 0.1653, 0.836, 0.9988], ["Ga", 0.9994, 0.9998, 0.0001], ["Ga", 0.1686, 0.3332, 0.0003], ["Ga", 0.3263, 0.6617, 0.9991], ["Ga", 0.3361, 0.1681, 0.0027], ["Ga", 0.5084, 0.5032, 0.9995], ["Ga", 0.6609, 0.8355, 0.0033], ["Ga", 0.4964, 0.0004, 0.0018], ["Ga", 0.6672, 0.3329, 0.0003], ["Ga", 0.8347, 0.6744, 0.0003], ["Ga", 0.8342, 0.1658, 0.0017], ["N", 0.1624, 0.6683, 0.0133], ["N", 0.3289, 0.9984, 0.0152], ["N", 0.1659, 0.167, 0.0143], ["N", 0.3376, 0.4993, 0.0131], ["N", 0.4903, 0.8297, 0.0145], ["N", 0.503, 0.3354, 0.0144], ["N", 0.6683, 0.6715, 0.0153], ["N", 0.834, 0.9993, 0.0147], ["N", 0.6665, 0.1664, 0.0147], ["N", 0.8331, 0.5044, 0.0132], ["N", 0.0024, 0.8364, 0.0143], ["N", 0.0026, 0.3321, 0.0149], ["Ga", 0.1664, 0.6676, 0.0561], ["Ga", 0.332, 0.999, 0.0571], ["Ga", 0.1662, 0.1667, 0.0568], ["Ga", 0.3344, 0.5001, 0.0561], ["Ga", 0.4979, 0.8324, 0.057], ["Ga", 0.5008, 0.3342, 0.0568], ["Ga", 0.667, 0.6668, 0.0571], ["Ga", 0.8342, 0.0001, 0.0571], ["Ga", 0.6666, 0.1668, 0.0569], ["Ga", 0.8334, 0.501, 0.0563], ["Ga", 0.0009, 0.8338, 0.0566], ["Ga", 0.0008, 0.3332, 0.0571], ["N", 0.0, 0.5, 0.0705], ["N", 0.1667, 0.8333, 0.0705], ["N", 0.0, 0.0, 0.0705], ["N", 0.1667, 0.3333, 0.0705], ["N", 0.3333, 0.6667, 0.0705], ["N", 0.3333, 0.1667, 0.0705], ["N", 0.5, 0.5, 0.0705], ["N", 0.6667, 0.8333, 0.0705], ["N", 0.5, 0.0, 0.0705], ["N", 0.6667, 0.3333, 0.0705], ["N", 0.8333, 0.6667, 0.0705], ["N", 0.8333, 0.1667, 0.0705], ["Ga", 0.0, 0.5, 0.1132], ["Ga", 0.1667, 0.8333, 0.1132], ["Ga", 0.0, 0.0, 0.1132], ["Ga", 0.1667, 0.3333, 0.1132], ["Ga", 0.3333, 0.6667, 0.1132], ["Ga", 0.3333, 0.1667, 0.1132], ["Ga", 0.5, 0.5, 0.1132], ["Ga", 0.6667, 0.8333, 0.1132], ["Ga", 0.5, 0.0, 0.1132], ["Ga", 0.6667, 0.3333, 0.1132], ["Ga", 0.8333, 0.6667, 0.1132], ["Ga", 0.8333, 0.1667, 0.1132], ["N", 0.1667, 0.6667, 0.1271], ["N", 0.3333, 1.0, 0.1271], ["N", 0.1667, 0.1667, 0.1271], ["N", 0.3333, 0.5, 0.1271], ["N", 0.5, 0.8333, 0.1271], ["N", 0.5, 0.3333, 0.1271], ["N", 0.6667, 0.6667, 0.1271], ["N", 0.8333, 1.0, 0.1271], ["N", 0.6667, 0.1667, 0.1271], ["N", 0.8333, 0.5, 0.1271], ["N", 0.0, 0.8333, 0.1271], ["N", 1.0, 0.3333, 0.1271], ["Ga", 0.1667, 0.6667, 0.1698], ["Ga", 0.3333, 1.0, 0.1698], ["Ga", 0.1667, 0.1667, 0.1698], ["Ga", 0.3333, 0.5, 0.1698], ["Ga", 0.5, 0.8333, 0.1698], ["Ga", 0.5, 0.3333, 0.1698], ["Ga", 0.6667, 0.6667, 0.1698], ["Ga", 0.8333, 1.0, 0.1698], ["Ga", 0.6667, 0.1667, 0.1698], ["Ga", 0.8333, 0.5, 0.1698], ["Ga", 0.0, 0.8333, 0.1698], ["Ga", 1.0, 0.3333, 0.1698], ["N", 0.0, 0.5, 0.1837], ["N", 0.1667, 0.8333, 0.1837], ["N", 0.0, 0.0, 0.1837], ["N", 0.1667, 0.3333, 0.1837], ["N", 0.3333, 0.6667, 0.1837], ["N", 0.3333, 0.1667, 0.1837], ["N", 0.5, 0.5, 0.1837], ["N", 0.6667, 0.8333, 0.1837], ["N", 0.5, 0.0, 0.1837], ["N", 0.6667, 0.3333, 0.1837], ["N", 0.8333, 0.6667, 0.1837], ["N", 0.8333, 0.1667, 0.1837], ["Ga", 0.0, 0.5, 0.2264], ["Ga", 0.1667, 0.8333, 0.2264], ["Ga", 0.0, 0.0, 0.2264], ["Ga", 0.1667, 0.3333, 0.2264], ["Ga", 0.3333, 0.6667, 0.2264], ["Ga", 0.3333, 0.1667, 0.2264], ["Ga", 0.5, 0.5, 0.2264], ["Ga", 0.6667, 0.8333, 0.2264], ["Ga", 0.5, 0.0, 0.2264], ["Ga", 0.6667, 0.3333, 0.2264], ["Ga", 0.8333, 0.6667, 0.2264], ["Ga", 0.8333, 0.1667, 0.2264], ["N", 0.1667, 0.6667, 0.2403], ["N", 0.3333, 1.0, 0.2403], ["N", 0.1667, 0.1667, 0.2403], ["N", 0.3333, 0.5, 0.2403], ["N", 0.5, 0.8333, 0.2403], ["N", 0.5, 0.3333, 0.2403], ["N", 0.6667, 0.6667, 0.2403], ["N", 0.8333, 1.0, 0.2403], ["N", 0.6667, 0.1667, 0.2403], ["N", 0.8333, 0.5, 0.2403], ["N", 0.0, 0.8333, 0.2403], ["N", 1.0, 0.3333, 0.2403], ["H", 0.3333, 1.0, 0.2626], ["H", 0.1667, 0.1667, 0.2626], ["H", 0.3333, 0.5, 0.2626], ["H", 0.5, 0.8333, 0.2626], ["H", 0.6667, 0.6667, 0.2626], ["H", 0.6667, 0.1667, 0.2626], ["H", 0.8333, 0.5, 0.2626], ["H", 0.0, 0.8333, 0.2626], ["H", 1.0, 0.3333, 0.2626], ["O", 0.7057, 0.4962, 0.706], ["O", 0.9542, 0.8333, 0.7556], ["O", 0.3799, 0.3148, 0.8089], ["O", 0.3315, 0.1668, 0.9626], ["Al", 0.1444, 0.3515, 0.8543], ["O", 0.0913, 0.2622, 0.6517], ["O", 0.5409, 0.0072, 0.8588], ["O", 0.8929, 0.962, 0.8039], ["O", 0.2481, 0.0225, 0.7939], ["O", 0.5296, 0.3199, 0.906], ["O", 0.1485, 0.2216, 0.8753], ["Ti", 0.843, 0.4612, 0.7153], ["Ti", 0.3412, 0.8869, 0.8695], ["O", 0.6815, 0.3318, 0.9602], ["Al", 0.8175, 0.8471, 0.7335], ["O", 0.0081, 0.2902, 0.7078], ["Al", 0.0019, 0.8552, 0.9387], ["Ti", 0.3455, 0.5377, 0.7112], ["O", 0.556, 0.5142, 0.7559], ["Al", 0.5551, 0.2992, 0.8679], ["O", 0.5043, 0.6151, 0.8099], ["Al", 0.4811, 0.3379, 0.6717], ["O", 0.7955, 0.4408, 0.8148], ["O", 0.8042, 0.735, 0.8535], ["Al", 0.1826, 0.1619, 0.9463], ["O", 0.7806, 0.2855, 0.7001], ["O", 0.7172, 0.2836, 0.8685], ["O", 0.0433, 0.8035, 0.7022], ["O", 0.0332, 0.4203, 0.8588], ["O", 0.3882, 0.9724, 0.9072], ["O", 0.0107, 0.5995, 0.7369], ["O", 0.2803, 0.5024, 0.9091], ["O", 0.0284, 0.9814, 0.6519], ["O", 0.9512, 0.805, 0.9028], ["O", 0.0252, 0.013, 0.9592], ["O", 0.1691, 0.3097, 0.958], ["O", 0.6232, 0.8121, 0.6511], ["Al", 0.6891, 0.7145, 0.9461], ["Ti", 0.9453, 0.0624, 0.8369], ["O", 0.9837, 0.3732, 0.9123], ["O", 0.0281, 0.9788, 0.8558], ["Ti", 0.6979, 0.9901, 0.7698], ["O", 0.304, 0.7716, 0.696], ["O", 0.7645, 0.658, 0.7987], ["Al", 0.7708, 0.5739, 0.8326], ["O", 0.3818, 0.1675, 0.8605], ["O", 0.7152, 0.1148, 0.914], ["O", 0.6796, 0.8008, 0.7595], ["O", 0.9809, 0.5187, 0.6851], ["Ti", 0.4051, 0.1843, 0.7931], ["Ti", 0.6471, 0.4393, 0.9305], ["O", 0.9769, 0.4371, 0.9627], ["O", 0.8174, 0.1453, 0.9619], ["O", 0.857, 0.0225, 0.7377], ["O", 0.2621, 0.6003, 0.962], ["Ti", 0.7926, 0.3374, 0.7864], ["Ti", 0.5487, 0.3916, 0.7317], ["Al", 0.017, 0.2775, 0.7873], ["Al", 0.7263, 0.9947, 0.9384], ["Al", 0.9185, 0.8208, 0.7949], ["Al", 0.1473, 0.1491, 0.6668], ["Ti", 0.4612, 0.0683, 0.7289], ["O", 0.5076, 0.2156, 0.6987], ["O", 0.1109, 0.2442, 0.762], ["O", 0.4635, 0.9974, 0.9629], ["Al", 0.6545, 0.6904, 0.6714], ["O", 0.2047, 0.075, 0.9163], ["O", 0.8081, 0.4471, 0.9152], ["O", 0.8199, 0.2211, 0.6509], ["Al", 0.9918, 0.7953, 0.8636], ["O", 0.0097, 0.4325, 0.7818], ["O", 0.7457, 0.3868, 0.7528], ["O", 0.8002, 0.7922, 0.6973], ["O", 0.9137, 0.5952, 0.8619], ["O", 0.0962, 0.7675, 0.6502], ["Al", 0.1969, 0.8505, 0.8047], ["Al", 0.5199, 0.9996, 0.8202], ["Al", 0.4505, 0.4679, 0.8296], ["O", 0.5715, 0.0306, 0.7544], ["O", 0.1791, 0.8923, 0.87], ["Ti", 0.0966, 0.8029, 0.7376], ["O", 0.3349, 0.7316, 0.6463], ["Ti", 0.903, 0.4395, 0.877], ["O", 0.2828, 0.9513, 0.7338], ["O", 0.1574, 0.8595, 0.9567], ["O", 0.176, 0.7454, 0.7745], ["O", 0.5082, 0.6954, 0.6962], ["Ti", 0.3362, 0.0068, 0.9404], ["O", 0.5539, 0.7132, 0.8794], ["O", 0.0634, 0.2486, 0.8224], ["O", 0.7664, 0.8809, 0.9187], ["O", 0.4596, 0.2191, 0.7534], ["O", 0.0869, 0.4956, 0.6421], ["O", 0.6139, 0.9323, 0.8034], ["Ti", 0.6369, 0.1717, 0.6742], ["O", 0.851, 0.7346, 0.9611], ["Ti", 0.1661, 0.66, 0.6704], ["O", 0.0276, 0.7921, 0.8193], ["Ti", 0.1605, 0.4599, 0.9373], ["O", 0.5947, 0.4555, 0.8481], ["Al", 0.7001, 0.1121, 0.8757], ["O", 0.5348, 0.007, 0.649], ["O", 0.8284, 0.1786, 0.7853], ["Ti", 0.2061, 0.0936, 0.8755], ["Ti", 0.8352, 0.3124, 0.938], ["O", 0.5335, 0.5099, 0.6544], ["O", 0.816, 0.0679, 0.8593], ["O", 0.5596, 0.1684, 0.8068], ["O", 0.1314, 0.1211, 0.704], ["Al", 0.3729, 0.6104, 0.879], ["Al", 0.1302, 0.5784, 0.7602], ["O", 0.551, 0.0069, 0.6997], ["Ti", 0.0329, 0.1664, 0.7281], ["O", 0.3232, 0.4769, 0.8524], ["Al", 0.9587, 0.8134, 0.6704], ["O", 0.2657, 0.5598, 0.7441], ["O", 0.8084, 0.6963, 0.6503], ["O", 0.6759, 0.6121, 0.9139], ["O", 0.3401, 0.8791, 0.8258], ["O", 0.3208, 0.2128, 0.6528], ["O", 0.2175, 0.5049, 0.6855], ["O", 0.2974, 0.7153, 0.8769], ["O", 0.6069, 0.3001, 0.6508], ["O", 0.6457, 0.8376, 0.9633], ["Al", 0.6144, 0.6502, 0.7818], ["O", 0.4186, 0.3989, 0.7055], ["Ti", 0.987, 0.3516, 0.6728], ["Ti", 0.7275, 0.7551, 0.8872], ["Ti", 0.4745, 0.8375, 0.6755], ["O", 0.5767, 0.5352, 0.9617]]}, "structure_after_r2scan": {"lattice_angstrom": [[9.567, 5.524, 0.0], [-9.567, 5.524, 0.0], [0.0, 0.0, 45.891]], "sites_fractional": [["Ga", 0.0057, 0.4998, 0.6085], ["Ga", 0.1593, 0.8262, 0.6118], ["Ga", 0.0004, 0.9963, 0.6116], ["Ga", 0.156, 0.3317, 0.6136], ["Ga", 0.3323, 0.6683, 0.6085], ["Ga", 0.3327, 0.1717, 0.6118], ["Ga", 0.5038, 0.5028, 0.6136], ["Ga", 0.6625, 0.8331, 0.6112], ["Ga", 0.5, 0.9981, 0.6096], ["Ga", 0.6624, 0.3306, 0.6108], ["Ga", 0.8298, 0.6674, 0.6113], ["Ga", 0.8307, 0.1697, 0.611], ["N", 0.1673, 0.6695, 0.5949], ["N", 0.3292, 0.9997, 0.5997], ["N", 0.1644, 0.1667, 0.5979], ["N", 0.3314, 0.4963, 0.5999], ["N", 0.5008, 0.8341, 0.5952], ["N", 0.4985, 0.3358, 0.5973], ["N", 0.6638, 0.6669, 0.597], ["N", 0.8335, 0.001, 0.5993], ["N", 0.6646, 0.1672, 0.5962], ["N", 0.8332, 0.4994, 0.5991], ["N", 0.9972, 0.8311, 0.5966], ["N", 0.9957, 0.3282, 0.5953], ["Ga", 0.167, 0.6677, 0.5536], ["Ga", 0.3323, 0.9999, 0.5557], ["Ga", 0.1662, 0.1669, 0.5555], ["Ga", 0.333, 0.4983, 0.556], ["Ga", 0.5007, 0.8337, 0.5539], ["Ga", 0.4996, 0.334, 0.555], ["Ga", 0.6658, 0.6664, 0.555], ["Ga", 0.8336, 0.0003, 0.5557], ["Ga", 0.667, 0.1671, 0.5544], ["Ga", 0.8332, 0.5001, 0.5554], ["Ga", 0.9998, 0.8331, 0.5547], ["Ga", 0.9999, 0.3321, 0.554], ["N", 0.0, 0.5, 0.5409], ["N", 0.1667, 0.8333, 0.5409], ["N", 0.0, 0.0, 0.5409], ["N", 0.1667, 0.3333, 0.5409], ["N", 0.3333, 0.6667, 0.5409], ["N", 0.3333, 0.1667, 0.5409], ["N", 0.5, 0.5, 0.5409], ["N", 0.6667, 0.8333, 0.5409], ["N", 0.5, 0.0, 0.5409], ["N", 0.6667, 0.3333, 0.5409], ["N", 0.8333, 0.6667, 0.5409], ["N", 0.8333, 0.1667, 0.5409], ["Ga", 0.0, 0.5, 0.4982], ["Ga", 0.1667, 0.8333, 0.4982], ["Ga", 0.0, 0.0, 0.4982], ["Ga", 0.1667, 0.3333, 0.4982], ["Ga", 0.3333, 0.6667, 0.4982], ["Ga", 0.3333, 0.1667, 0.4982], ["Ga", 0.5, 0.5, 0.4982], ["Ga", 0.6667, 0.8333, 0.4982], ["Ga", 0.5, 0.0, 0.4982], ["Ga", 0.6667, 0.3333, 0.4982], ["Ga", 0.8333, 0.6667, 0.4982], ["Ga", 0.8333, 0.1667, 0.4982], ["N", 0.1667, 0.6667, 0.4843], ["N", 0.3333, 1.0, 0.4843], ["N", 0.1667, 0.1667, 0.4843], ["N", 0.3333, 0.5, 0.4843], ["N", 0.5, 0.8333, 0.4843], ["N", 0.5, 0.3333, 0.4843], ["N", 0.6667, 0.6667, 0.4843], ["N", 0.8333, 1.0, 0.4843], ["N", 0.6667, 0.1667, 0.4843], ["N", 0.8333, 0.5, 0.4843], ["N", 0.0, 0.8333, 0.4843], ["N", 1.0, 0.3333, 0.4843], ["Ga", 0.1667, 0.6667, 0.4416], ["Ga", 0.3333, 1.0, 0.4416], ["Ga", 0.1667, 0.1667, 0.4416], ["Ga", 0.3333, 0.5, 0.4416], ["Ga", 0.5, 0.8333, 0.4416], ["Ga", 0.5, 0.3333, 0.4416], ["Ga", 0.6667, 0.6667, 0.4416], ["Ga", 0.8333, 1.0, 0.4416], ["Ga", 0.6667, 0.1667, 0.4416], ["Ga", 0.8333, 0.5, 0.4416], ["Ga", 0.0, 0.8333, 0.4416], ["Ga", 1.0, 0.3333, 0.4416], ["N", 0.0, 0.5, 0.4277], ["N", 0.1667, 0.8333, 0.4277], ["N", 0.0, 0.0, 0.4277], ["N", 0.1667, 0.3333, 0.4277], ["N", 0.3333, 0.6667, 0.4277], ["N", 0.3333, 0.1667, 0.4277], ["N", 0.5, 0.5, 0.4277], ["N", 0.6667, 0.8333, 0.4277], ["N", 0.5, 0.0, 0.4277], ["N", 0.6667, 0.3333, 0.4277], ["N", 0.8333, 0.6667, 0.4277], ["N", 0.8333, 0.1667, 0.4277], ["Ga", 0.0, 0.5, 0.385], ["Ga", 0.1667, 0.8333, 0.385], ["Ga", 0.0, 0.0, 0.385], ["Ga", 0.1667, 0.3333, 0.385], ["Ga", 0.3333, 0.6667, 0.385], ["Ga", 0.3333, 0.1667, 0.385], ["Ga", 0.5, 0.5, 0.385], ["Ga", 0.6667, 0.8333, 0.385], ["Ga", 0.5, 0.0, 0.385], ["Ga", 0.6667, 0.3333, 0.385], ["Ga", 0.8333, 0.6667, 0.385], ["Ga", 0.8333, 0.1667, 0.385], ["N", 0.1667, 0.6667, 0.3711], ["N", 0.3333, 1.0, 0.3711], ["N", 0.1667, 0.1667, 0.3711], ["N", 0.3333, 0.5, 0.3711], ["N", 0.5, 0.8333, 0.3711], ["N", 0.5, 0.3333, 0.3711], ["N", 0.6667, 0.6667, 0.3711], ["N", 0.8333, 1.0, 0.3711], ["N", 0.6667, 0.1667, 0.3711], ["N", 0.8333, 0.5, 0.3711], ["N", 0.0, 0.8333, 0.3711], ["N", 1.0, 0.3333, 0.3711], ["H", 0.3333, 1.0, 0.3488], ["H", 0.1667, 0.1667, 0.3488], ["H", 0.3333, 0.5, 0.3488], ["H", 0.5, 0.8333, 0.3488], ["H", 0.6667, 0.6667, 0.3488], ["H", 0.6667, 0.1667, 0.3488], ["H", 0.8333, 0.5, 0.3488], ["H", 0.0, 0.8333, 0.3488], ["H", 1.0, 0.3333, 0.3488], ["Ga", 0.0001, 0.4961, 0.0005], ["Ga", 0.1664, 0.8347, 0.9988], ["Ga", 0.0008, 0.9993, 0.0002], ["Ga", 0.1702, 0.3324, 0.0001], ["Ga", 0.3286, 0.6613, 0.9986], ["Ga", 0.3382, 0.1679, 0.0024], ["Ga", 0.5108, 0.5033, 0.999], ["Ga", 0.6631, 0.8348, 0.003], ["Ga", 0.4986, 0.9997, 0.0016], ["Ga", 0.6699, 0.3326, 0.9999], ["Ga", 0.8374, 0.6745, 0.9997], ["Ga", 0.8361, 0.165, 0.0018], ["N", 0.1646, 0.6673, 0.013], ["N", 0.3307, 0.998, 0.015], ["N", 0.1681, 0.1666, 0.0142], ["N", 0.3392, 0.4988, 0.0128], ["N", 0.4927, 0.8292, 0.0143], ["N", 0.5054, 0.3353, 0.014], ["N", 0.6709, 0.6711, 0.015], ["N", 0.8355, 0.9987, 0.0148], ["N", 0.6685, 0.1662, 0.0145], ["N", 0.8354, 0.5042, 0.0129], ["N", 0.0041, 0.8361, 0.0143], ["N", 0.0045, 0.3315, 0.0148], ["Ga", 0.1666, 0.6674, 0.056], ["Ga", 0.3322, 0.999, 0.057], ["Ga", 0.1664, 0.1668, 0.0567], ["Ga", 0.3346, 0.5, 0.0559], ["Ga", 0.4981, 0.8323, 0.0568], ["Ga", 0.5012, 0.3343, 0.0566], ["Ga", 0.6674, 0.6668, 0.0569], ["Ga", 0.8342, 1.0, 0.0571], ["Ga", 0.6667, 0.1668, 0.0568], ["Ga", 0.8337, 0.5011, 0.056], ["Ga", 0.0009, 0.8337, 0.0565], ["Ga", 0.001, 0.3331, 0.0569], ["N", 0.0, 0.5, 0.0705], ["N", 0.1667, 0.8333, 0.0705], ["N", 0.0, 0.0, 0.0705], ["N", 0.1667, 0.3333, 0.0705], ["N", 0.3333, 0.6667, 0.0705], ["N", 0.3333, 0.1667, 0.0705], ["N", 0.5, 0.5, 0.0705], ["N", 0.6667, 0.8333, 0.0705], ["N", 0.5, 0.0, 0.0705], ["N", 0.6667, 0.3333, 0.0705], ["N", 0.8333, 0.6667, 0.0705], ["N", 0.8333, 0.1667, 0.0705], ["Ga", 0.0, 0.5, 0.1132], ["Ga", 0.1667, 0.8333, 0.1132], ["Ga", 0.0, 0.0, 0.1132], ["Ga", 0.1667, 0.3333, 0.1132], ["Ga", 0.3333, 0.6667, 0.1132], ["Ga", 0.3333, 0.1667, 0.1132], ["Ga", 0.5, 0.5, 0.1132], ["Ga", 0.6667, 0.8333, 0.1132], ["Ga", 0.5, 0.0, 0.1132], ["Ga", 0.6667, 0.3333, 0.1132], ["Ga", 0.8333, 0.6667, 0.1132], ["Ga", 0.8333, 0.1667, 0.1132], ["N", 0.1667, 0.6667, 0.1271], ["N", 0.3333, 1.0, 0.1271], ["N", 0.1667, 0.1667, 0.1271], ["N", 0.3333, 0.5, 0.1271], ["N", 0.5, 0.8333, 0.1271], ["N", 0.5, 0.3333, 0.1271], ["N", 0.6667, 0.6667, 0.1271], ["N", 0.8333, 1.0, 0.1271], ["N", 0.6667, 0.1667, 0.1271], ["N", 0.8333, 0.5, 0.1271], ["N", 0.0, 0.8333, 0.1271], ["N", 1.0, 0.3333, 0.1271], ["Ga", 0.1667, 0.6667, 0.1698], ["Ga", 0.3333, 1.0, 0.1698], ["Ga", 0.1667, 0.1667, 0.1698], ["Ga", 0.3333, 0.5, 0.1698], ["Ga", 0.5, 0.8333, 0.1698], ["Ga", 0.5, 0.3333, 0.1698], ["Ga", 0.6667, 0.6667, 0.1698], ["Ga", 0.8333, 1.0, 0.1698], ["Ga", 0.6667, 0.1667, 0.1698], ["Ga", 0.8333, 0.5, 0.1698], ["Ga", 0.0, 0.8333, 0.1698], ["Ga", 1.0, 0.3333, 0.1698], ["N", 0.0, 0.5, 0.1837], ["N", 0.1667, 0.8333, 0.1837], ["N", 0.0, 0.0, 0.1837], ["N", 0.1667, 0.3333, 0.1837], ["N", 0.3333, 0.6667, 0.1837], ["N", 0.3333, 0.1667, 0.1837], ["N", 0.5, 0.5, 0.1837], ["N", 0.6667, 0.8333, 0.1837], ["N", 0.5, 0.0, 0.1837], ["N", 0.6667, 0.3333, 0.1837], ["N", 0.8333, 0.6667, 0.1837], ["N", 0.8333, 0.1667, 0.1837], ["Ga", 0.0, 0.5, 0.2264], ["Ga", 0.1667, 0.8333, 0.2264], ["Ga", 0.0, 0.0, 0.2264], ["Ga", 0.1667, 0.3333, 0.2264], ["Ga", 0.3333, 0.6667, 0.2264], ["Ga", 0.3333, 0.1667, 0.2264], ["Ga", 0.5, 0.5, 0.2264], ["Ga", 0.6667, 0.8333, 0.2264], ["Ga", 0.5, 0.0, 0.2264], ["Ga", 0.6667, 0.3333, 0.2264], ["Ga", 0.8333, 0.6667, 0.2264], ["Ga", 0.8333, 0.1667, 0.2264], ["N", 0.1667, 0.6667, 0.2403], ["N", 0.3333, 1.0, 0.2403], ["N", 0.1667, 0.1667, 0.2403], ["N", 0.3333, 0.5, 0.2403], ["N", 0.5, 0.8333, 0.2403], ["N", 0.5, 0.3333, 0.2403], ["N", 0.6667, 0.6667, 0.2403], ["N", 0.8333, 1.0, 0.2403], ["N", 0.6667, 0.1667, 0.2403], ["N", 0.8333, 0.5, 0.2403], ["N", 0.0, 0.8333, 0.2403], ["N", 1.0, 0.3333, 0.2403], ["H", 0.3333, 1.0, 0.2626], ["H", 0.1667, 0.1667, 0.2626], ["H", 0.3333, 0.5, 0.2626], ["H", 0.5, 0.8333, 0.2626], ["H", 0.6667, 0.6667, 0.2626], ["H", 0.6667, 0.1667, 0.2626], ["H", 0.8333, 0.5, 0.2626], ["H", 0.0, 0.8333, 0.2626], ["H", 1.0, 0.3333, 0.2626], ["O", 0.7225, 0.4972, 0.7074], ["O", 0.9682, 0.8311, 0.7557], ["O", 0.387, 0.31, 0.8086], ["O", 0.334, 0.1655, 0.9621], ["Al", 0.1538, 0.3448, 0.8562], ["O", 0.0974, 0.2613, 0.6518], ["O", 0.5474, 0.9983, 0.8602], ["O", 0.8992, 0.9567, 0.8028], ["O", 0.2529, 0.0167, 0.7923], ["O", 0.5361, 0.3186, 0.9053], ["O", 0.161, 0.2199, 0.8783], ["Ti", 0.8627, 0.4651, 0.7158], ["Ti", 0.3472, 0.8817, 0.8708], ["O", 0.6877, 0.3302, 0.9598], ["Al", 0.8341, 0.8481, 0.7338], ["O", 0.0225, 0.2933, 0.7083], ["Al", 0.0088, 0.8588, 0.9379], ["Ti", 0.3617, 0.538, 0.7108], ["O", 0.5674, 0.5141, 0.755], ["Al", 0.5608, 0.2934, 0.8674], ["O", 0.5113, 0.6091, 0.809], ["Al", 0.4907, 0.3356, 0.671], ["O", 0.8094, 0.4378, 0.8144], ["O", 0.8125, 0.7302, 0.8528], ["Al", 0.1834, 0.1586, 0.9462], ["O", 0.7997, 0.2932, 0.6978], ["O", 0.7227, 0.2781, 0.8679], ["O", 0.0595, 0.8088, 0.7027], ["O", 0.038, 0.4101, 0.8582], ["O", 0.3924, 0.9749, 0.9076], ["O", 0.0351, 0.6048, 0.7369], ["O", 0.2852, 0.4959, 0.9088], ["O", 0.038, 0.9813, 0.6517], ["O", 0.9528, 0.8026, 0.902], ["O", 0.026, 0.012, 0.9594], ["O", 0.1722, 0.3082, 0.9578], ["O", 0.6362, 0.815, 0.651], ["Al", 0.6941, 0.7128, 0.9457], ["Ti", 0.9504, 0.0567, 0.8359], ["O", 0.991, 0.3742, 0.9122], ["O", 0.0371, 0.9786, 0.855], ["Ti", 0.7194, 0.9913, 0.7715], ["O", 0.3197, 0.7751, 0.6955], ["O", 0.7743, 0.653, 0.7982], ["Al", 0.7791, 0.5681, 0.8323], ["O", 0.3852, 0.1609, 0.8614], ["O", 0.7246, 0.114, 0.914], ["O", 0.6946, 0.8008, 0.7595], ["O", 0.9979, 0.5221, 0.6854], ["Ti", 0.4123, 0.1787, 0.7927], ["Ti", 0.6527, 0.437, 0.9301], ["O", 0.984, 0.4386, 0.9623], ["O", 0.8244, 0.1456, 0.9619], ["O", 0.8751, 0.0238, 0.7381], ["O", 0.2713, 0.6044, 0.961], ["Ti", 0.835, 0.3494, 0.7861], ["Ti", 0.5597, 0.3905, 0.7311], ["Al", 0.0457, 0.2792, 0.7882], ["Al", 0.7351, 0.9942, 0.9386], ["Al", 0.9284, 0.8161, 0.7946], ["Al", 0.1553, 0.1498, 0.6666], ["Ti", 0.4852, 0.0713, 0.7295], ["O", 0.5239, 0.2158, 0.6985], ["O", 0.1355, 0.2474, 0.7619], ["O", 0.4693, 0.9949, 0.9626], ["Al", 0.6677, 0.6926, 0.6714], ["O", 0.1954, 0.0569, 0.9175], ["O", 0.812, 0.4421, 0.9143], ["O", 0.8265, 0.2172, 0.6503], ["Al", 0.9985, 0.7909, 0.8631], ["O", 0.0415, 0.4378, 0.7825], ["O", 0.7775, 0.3833, 0.7526], ["O", 0.8143, 0.7937, 0.6974], ["O", 0.9227, 0.5904, 0.8615], ["O", 0.1075, 0.7674, 0.6504], ["Al", 0.2069, 0.8495, 0.8053], ["Al", 0.5247, 0.9906, 0.8216], ["Al", 0.4582, 0.463, 0.8291], ["O", 0.6017, 0.0381, 0.7543], ["O", 0.1832, 0.8849, 0.8704], ["Ti", 0.1168, 0.8066, 0.7379], ["O", 0.347, 0.7276, 0.6463], ["Ti", 0.9099, 0.4337, 0.8766], ["O", 0.3069, 0.9515, 0.7335], ["O", 0.1593, 0.8558, 0.957], ["O", 0.1951, 0.7488, 0.7749], ["O", 0.5223, 0.6954, 0.6955], ["Ti", 0.3386, 0.0031, 0.9411], ["O", 0.5639, 0.7065, 0.8787], ["O", 0.0814, 0.2424, 0.8235], ["O", 0.7711, 0.8789, 0.9183], ["O", 0.4814, 0.2206, 0.7534], ["O", 0.0932, 0.4924, 0.6421], ["O", 0.6268, 0.9337, 0.8044], ["Ti", 0.6491, 0.1713, 0.6734], ["O", 0.8566, 0.7342, 0.9604], ["Ti", 0.1809, 0.661, 0.6704], ["O", 0.0365, 0.789, 0.8193], ["Ti", 0.167, 0.4608, 0.9372], ["O", 0.6028, 0.4491, 0.8471], ["Al", 0.7083, 0.1091, 0.8759], ["O", 0.5393, 0.006, 0.6487], ["O", 0.8562, 0.1832, 0.7864], ["Ti", 0.2109, 0.0867, 0.8766], ["Ti", 0.8412, 0.3115, 0.9382], ["O", 0.5452, 0.5098, 0.654], ["O", 0.8265, 0.0704, 0.8587], ["O", 0.5491, 0.1523, 0.8092], ["O", 0.1438, 0.1222, 0.7038], ["Al", 0.383, 0.6055, 0.8793], ["Al", 0.1562, 0.586, 0.7604], ["O", 0.5707, 0.0097, 0.6993], ["Ti", 0.0494, 0.1698, 0.7284], ["O", 0.3319, 0.472, 0.8525], ["Al", 0.9707, 0.8139, 0.671], ["O", 0.2876, 0.5653, 0.7437], ["O", 0.82, 0.6982, 0.6503], ["O", 0.6833, 0.609, 0.9136], ["O", 0.3451, 0.8713, 0.8272], ["O", 0.3286, 0.2132, 0.6524], ["O", 0.2351, 0.5078, 0.6851], ["O", 0.3081, 0.7114, 0.878], ["O", 0.6148, 0.2984, 0.6502], ["O", 0.6521, 0.8373, 0.9629], ["Al", 0.625, 0.6479, 0.7815], ["O", 0.4325, 0.3969, 0.7046], ["Ti", 0.9922, 0.3493, 0.6731], ["Ti", 0.7392, 0.7533, 0.887], ["Ti", 0.4889, 0.8393, 0.6751], ["O", 0.5802, 0.5347, 0.9613]]}, "definitions": "The barrier for holes is the channel's valence edge less the insulator's, and that for electrons is the insulator's conduction edge less the channel's. By our own rule, the glass's valence edge passes over one filled level for every 20 anions, which in oxides usually puts it 0.2 to 0.7 eV under the highest, and with nitrogen can put it further. Its conduction edge passes over up to as many empty levels that are spread over fewer than ten atoms.", "run_times": ["r²SCAN and HSE06 on the channel's crystal (4 atoms): 11 s on 16 vCPUs (Intel Xeon).", "melt, quench and vibrations of the glass with PET-MAD, 6 runs (110 atoms): 818 to 1,363 s each on 4 vCPUs (Intel Xeon).", "r²SCAN relaxation of the glass in the DFT code, 6 runs (110 atoms): 114 to 442 s each on 16 vCPUs (AMD EPYC, Intel Xeon).", "levels of the glass in the DFT code, once with HSE06 and twice with dielectric-dependent PBE0, 6 runs (110 atoms): 258 to 387 s each on 16 vCPUs (AMD EPYC, Intel Xeon).", "melt and quench of the insulator on the channel with PET-MAD, 10 runs (298 atoms): 894 to 2,779 s each on 16 vCPUs (AMD EPYC, Intel Xeon).", "r²SCAN relaxation of the stack in the DFT code, 10 runs (388 atoms): 297 to 1,218 s each on 16 vCPUs (AMD EPYC, Intel Xeon)."]}